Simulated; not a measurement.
{"formula": "Nb3Se2S4", "space_group": "P3m1", "property": "orbital make-up of the electronic states", "method": {"name": "r²SCAN+rVV10, with Löwdin's projections of the states", "program": "our DFT code", "known_error": "In our tests on 61 crystals, our DFT code and VASP agreed within 0.05 eV on a centre and 1 point on a share nine times in ten, but another choice of orbitals often changes a share by 10 to 60% of itself, and typically moves a centre by 0.1 eV, or by 0.3 for an early metal's d and 0.7 for a metal's p."}, "notes": ["Our DFT code projects the states on free atoms' orbitals, made orthogonal by Löwdin's method, and our own script averages over energy, so counts and shares are approximate.", "A shell's centre is the mean energy of the middle 80% of its filled states, over all its element's atoms, and its marks are the means around their 10% and 90% points. Its count includes its share of the bonds, so a formally empty shell has one too.", "Energies are from the Fermi level, and states are counted down to −17 eV. A shell may have gaps between its marks, so its centre is a mean and needn't be a level. Weight in a distant band can pull a mark far out, and the centre too.", "Densities of states are of both spins, and are converged to about 5%, except beside narrow peaks and in dips. Those at the Fermi level are averaged over about 0.1 eV, so beside a steep edge they take in its tail.", "The rest of the states lies in shells that aren't named, such as most elements' outer s, or in no orbital, as between the atoms. Most metals' empty p shells aren't projected on, so their neighbours' counts and shares take in part of that weight.", "These states are calculated without spin–orbit coupling, which would split Se 4p.", "The remaining notes are on the crystal's structure and ground state.", "r²SCAN+rVV10 can give a metal moments that are too large, or that the real one lacks, and can choose the wrong order."], "caution": "The crystal's structure or ground state is in some doubt; see the notes after the results.", "structure": {"cell": {"a": 3.384, "c": 19.312}, "sites": [["Nb", "1a", 0, 0, 0], ["Nb", "1a", 0, 0, 0.3546], ["Nb", "1b", "1/3", "2/3", 0.6712], ["Se", "1b", "1/3", "2/3", 0.0879], ["Se", "1b", "1/3", "2/3", 0.9121], ["S", "1a", 0, 0, 0.5912], ["S", "1a", 0, 0, 0.7515], ["S", "1b", "1/3", "2/3", 0.2744], ["S", "1b", "1/3", "2/3", 0.4346]], "relaxed_in": "r²SCAN+rVV10", "starting_structure": "a calculated one from the Alexandria database"}, "values": {"filled_shells": {"Nb 4d": {"electrons_per_atom": 4.0, "centre_eV": null, "lower_mark_eV": null, "upper_mark_eV": -0.6}, "Se 4p": {"electrons_per_atom": 4.3, "centre_eV": -2.86, "lower_mark_eV": -4.9, "upper_mark_eV": -1.0}, "S 3p": {"electrons_per_atom": 4.4, "centre_eV": -3.17, "lower_mark_eV": -5.1, "upper_mark_eV": -1.4}}, "states_at_the_fermi_level_per_eV_per_atom": 0.39, "mean_states_per_eV_per_atom_in_ranges_from_the_fermi_level": {"−1.5 to 0 eV": 0.52, "−0.3 to 0 eV": 0.25, "0 to 0.3 eV": 0.52, "0 to 1.5 eV": 0.22}, "shares_at_the_fermi_level_percent": {"Nb 4d": 75, "S 3p": 15, "Se 4p": 4, "the rest": 5}, "states_at_the_fermi_level_per_eV_per_atom_of_its_element": {"Nb 4d": 0.89, "Se 4p": 0.078, "S 3p": 0.14}}, "ground_state": {"method": "r²SCAN+rVV10", "program": "our DFT code", "energy_above_hull_meV_per_atom": 31, "magnetic_order": "ferromagnetic", "kind_of_order_is_decided_in_this_method": false}, "notes_on_the_results": {"notes": ["Part of Nb 4d lies far down, among the s bands, which pull its lower mark down to −8.8 eV, and can pull its centre too, which comes out at −3.11 eV, so neither is given as a value.", "Within 1.5 eV of the Fermi level the density of states, per eV and atom and averaged over about 0.1 eV, is highest (0.98) at the lower end of that range. Within 1.5 eV of the Fermi level it is lowest (0.028) at +1.35 eV.", "The remaining notes are on the crystal's structure and ground state.", "The magnetic order is undecided, since the lowest states are too close to rank with confidence."]}, "run_times": {"this_property": ["Our DFT code, r²SCAN+rVV10 single point with density of states (9 atoms, 432 k-points, 1,936-point k-mesh for the density of states, spin-polarised): 72 s on 16 vCPUs (AMD EPYC)."]}}